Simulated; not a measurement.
{"fragment": "cyclo[CH(SiH2)CHCHCHCH]", "formula": "SiC5H7", "face": "IrSi(011)", "about": "Part of a network of reactions for the thermal atomic layer deposition of IrSi on itself. The slab was cut from the crystal at rev-vdW-DF2's lattice (a = 5.556, b = 3.295, c = 6.265 Å), and is 7.4 Å thick, with its lowest 50% of atoms held and Si outermost. In rev-vdW-DF2 it had the lowest surface energy, by only 1 to 3%, of 38 endings of 9 low-index faces that aren't polar, each in its smallest cell, at chemical potentials midway between those of the film's equilibria with its two neighbouring solids. In rev-vdW-DF2's tests of this slab with Cl, CO and an adatom, a finer k-mesh than the energies' moved an energy of adsorption by up to 0.03 eV (1.6%), and more held layers by 0.07 eV (4.1%), where the percentages are of those energies' mean size.", "method": "Plane-wave PAW DFT. rev-vdW-DF2 made the structures and vibrations, from starts that learned potentials proposed, and r²SCAN+rVV10, optB88-vdW and RPBE are single points on those structures. optB88-vdW is close kin to rev-vdW-DF2, so their agreement shows little, and RPBE has no dispersion, so it binds large fragments too weakly. A star marks what is adsorbed. Each fragment is alone in its cell on a clean face, where a film that grows is crowded and rough. Energies are electronic, with no zero-point energy unless they say so. The slab is Ir48Si48, with its lowest 48 atoms held, in a cell of 1.57 nm² by 25 Å, with a dipole correction. Its k-mesh is 2×2 shifted for structures and 2×2 shifted for energies, which are extrapolated from a Gaussian smearing of 0.2 eV. Each energy had a search for lower electronic states. rev-vdW-DF2's also tested for a magnet, and the other methods have spin only where it found one. Free molecules and solids were relaxed in rev-vdW-DF2 too, in cells and meshes of their own, and each method has one cutoff for them and the slab. Atoms count as bonded within 1.22 times the sum of their covalent radii plus 0.1 Å, and hollows of different stacking aren't told apart. Wavenumbers are with the slab held still, so by the reduced mass the stretch of a bond to one of its atoms is too low, by up to about half where that atom is much the lighter.", "search": "The learned potential PET-MAD relaxed 112 starts, which were made by docking it at random sites. It then tried 96 changes to the lowest. Another learned potential relaxed 144 more starts. DFT relaxed 5 of the proposed structures.", "known_errors": ["Against 9 binding energies of H, O and small molecules on Ru, Rh and Ir, derived from measurements, the mean absolute error was 0.33 eV (29% of the mean size) in rev-vdW-DF2, 0.49 (43%) in r²SCAN+rVV10, 0.33 (29%) in optB88-vdW and 0.29 (25%) in RPBE. In rev-vdW-DF2, all of them were too strong. RPBE's error is mostly that of NH₃ and two alkanes, which it binds too weakly or not at all. In rev-vdW-DF2, 7 differences between them of over 0.2 eV (0.61 on average) were 25% off, and 100% had the right sign. So rev-vdW-DF2 missed our pass mark (0.2 eV and 25%, with differences under 50% off and 85% right in sign). Trends between faces are barely tested. No measured case had a halogen, a precursor or a large ligand, or was on Mo or a compound.", "A random 75 early fragments were searched again, about three times as hard and from another seed. In rev-vdW-DF2 that found a state over 0.1 eV lower (3% of a mean formation energy) in 6 of them, by at most 0.8 eV. The larger ones among them had had about 50 to 65 starts on PET-MAD, where later ones have 112."], "first_starts_that_became_something_else_on_PET-MAD": {"cyclo[CH(SiH)CHCHCHCH]* + H*": 16, "[CH]1[CH][CH]2[SiH2][CH]2[CH]1*": 7, "[CH]1[CH][CH]2[SiH][CH]2[CH]1* + H*": 5, "cyclo[CCHCH(SiH2)CHCH]* + H*": 1, "others": 3}, "formation_energy_eV": {"reaction": "SiH4(g) + 5 CH4(g) → cyclo[CH(SiH2)CHCHCHCH]* + 8.5 H2(g)", "rev-vdW-DF2": 3.23, "r²SCAN+rVV10": 3.53, "optB88-vdW": 3.49, "RPBE": 5.45, "range": "2.22 eV, 57% of their mean size (0.30 eV without RPBE)", "signs": "agree"}, "in_rev-vdW-DF2": {"bonded": "Si to 2 Ir; H to 1 Ir; C to 1 Si (×2); C to 1 Ir", "bonds_to_the_slab_Å": {"Si1–Ir(s)": [2.37, 2.58], "H3–Ir(s)": [1.89], "C6–Si(s)": [1.93], "C10–Ir(s)": [2.4], "C12–Si(s)": [1.94]}, "own_bonds_Å": {"Si1–H2": 1.5, "Si1–H3": 1.66, "Si1–C4": 1.92, "C4–C6": 1.55, "C6–C8": 1.51, "C8–C10": 1.39, "C4–C12": 1.58, "C10–C12": 1.52}, "bader_charge_e": -0.67, "bader_charges_e": {"Si1": 2.23, "C4": -0.61, "C6": -0.58, "C8": -0.09, "C10": -0.09, "C12": -0.59}, "work_function_eV": {"clean": 4.95, "with_it": 4.47}, "d_band_centre_of_the_bonded_atoms_when_clean_eV": -2.12, "largest_move_of_a_slab_atom_Å": 0.26, "poses_and_their_eV_above_it_on_the_structures_mesh": [["Si to 2 Ir; H to 1 Ir; C to 1 Si (×2); C to 1 Ir", 0.0], ["Si to 2 Ir; C to 1 Si (×2); C to 1 Ir (×2)", 0.0], ["Si to 2 Ir and 1 Si; H to 1 Ir; C to 1 Si (×2); C to 1 Ir", 0.2], ["Si to 2 Ir; H to 1 Ir; C to 1 Si (×2); C to 1 Ir", 0.55], ["Si to 1 Ir; C to 1 Ir (×2); C to 1 Si (×2)", 0.65]], "structure_Å": "Si1 0.00 0.00 1.24; H2 1.11 0.87 1.75; H3 0.50 -1.57 1.42; C4 -1.52 0.42 2.33; H5 -1.29 0.37 3.40; C6 -2.75 -0.47 2.00; H7 -2.95 -1.27 2.72; C8 -3.89 0.50 1.79; H9 -4.94 0.21 1.83; C10 -3.43 1.80 1.70; H11 -4.08 2.68 1.75; C12 -1.94 1.90 1.95; H13 -1.66 2.63 2.73; Ir(s) -0.87 0.21 -0.95; Ir(s) 1.19 -1.66 -0.34; Si(s) -2.76 -1.01 0.14; Ir(s) -3.54 1.20 -0.63; Si(s) -1.46 2.40 0.15"}, "run_times": ["a search for a fragment's poses with the learned potential PET-MAD (109 atoms): 583 s on 16 vCPUs (AMD EPYC).", "relaxations with a learned potential, and not DFT (109 atoms): 25 s on one shared H100.", "rev-vdW-DF2 relaxation of a slab, 6 runs (96 to 109 atoms): 55 to 221 s each on 16 vCPUs (AMD EPYC, Intel Xeon).", "rev-vdW-DF2 single point on a slab, with a search for lower electronic states, 4 runs (96 to 109 atoms): 29 to 334 s each on 16 vCPUs (AMD EPYC).", "r²SCAN+rVV10 single point on a slab, with a search for lower electronic states, 2 runs (96 to 109 atoms): 116 to 167 s each on 16 vCPUs (AMD EPYC).", "optB88-vdW single point on a slab, with a search for lower electronic states, 2 runs (96 to 109 atoms): 31 to 44 s each on 16 vCPUs (AMD EPYC).", "RPBE single point on a slab, with a search for lower electronic states, 2 runs (96 to 109 atoms): 21 to 39 s each on 16 vCPUs (AMD EPYC, Intel Xeon).", "rev-vdW-DF2 force constants of an adsorbate by finite differences in the DFT code, 3 runs (109 atoms): 531 to 1,417 s each on 16 vCPUs (AMD EPYC, Intel Xeon)."]}